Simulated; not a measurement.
{"formula": "Sr6ScCr(BO3)6", "space_group": "R-3", "property": "Bader charges", "method": {"name": "r²SCAN+U (U = 1 eV on Cr), with Bader's analysis of the density", "program": "our DFT code", "known_error": "In our tests on over 100 crystals, our DFT code's and VASP's mean charges of an element differed by 0.01 e in the median, and by about 0.3 e at most, in perchlorates, where our DFT code's match a calculation with all the electrons."}, "notes": ["Sites are numbered by element in the order of the structure's list, and are given only where an element's atoms differ by 0.05 e or more.", "A Bader charge is not an oxidation state: in a salt it's usually smaller, and in an alloy it also counts how the atoms share the space.", "Our own script averages the atoms' charges, and gives any maximum of the density on a bond between two like atoms of a non-metal or metalloid to those atoms.", "The remaining notes are on the crystal's structure and ground state.", "In our tests on oxides, the gap in r²SCAN with a U missed measured ones by 0.5 eV on average, and was about as often too wide as too narrow.", "r²SCAN+U can choose the wrong magnetic order, or give one to a crystal that really has none."], "caution": "The crystal's structure or ground state is in some doubt; see the notes after the results.", "structure": {"cell": {"a": 12.069, "c": 9.061}, "sites": [["Sr", "18f", 0.0409, 0.4722, 0.3053], ["Sc", "3a", 0, 0, 0], ["Cr", "3b", 0, 0, 0.5], ["B", "18f", 0.0559, 0.1887, 0.236], ["O", "18f", 0.0093, 0.2645, 0.1874], ["O", "18f", 0.0294, 0.8767, 0.1425], ["O", "18f", 0.0462, 0.1575, 0.3845]], "relaxed_in": "r²SCAN+U (U = 1 eV on Cr)", "starting_structure": "a calculated one from the Materials Cloud three-dimensional crystals database, as copied in the data set Massive Atomic Diversity"}, "values": {"mean_charges_e": {"Sr": 1.65, "Sc": 2.16, "Cr": 1.92, "B": 2.39, "O": -1.58}, "charges_of_unlike_sites_e": {"O1": -1.61, "O2": -1.57, "O3": -1.54}, "mean_basin_volumes_Å3": {"Sr": 16.1, "Sc": 8.4, "Cr": 7.6, "B": 1.5, "O": 14.4}}, "ground_state": {"method": "r²SCAN+U", "program": "our DFT code", "energy_above_hull_meV_per_atom": 0, "magnetic_order": "ferromagnetic", "kind_of_order_is_decided_in_this_method": false}, "notes_on_the_results": {"notes": ["The remaining notes are on the crystal's structure and ground state.", "The magnetic order is undecided, since the lowest states are too close to rank with confidence. The spins lie 7.6 Å or more apart and hardly couple, so they would be paramagnetic at all but the lowest temperatures."]}, "run_times": {"this_property": ["Our DFT code, r²SCAN+U single point with Bader charges (32 atoms, 128 k-points, spin-polarised): 41 s on 16 vCPUs (AMD EPYC)."]}}